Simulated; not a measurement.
{"formula": "La2CoGeN", "space_group": "P2_1/m", "property": "magnetocrystalline anisotropy and orbital moments", "method": {"name": "r²SCAN with spin–orbit coupling, in the projected form, by second variation, summed by tetrahedra", "program": "dft", "known_error": "On 20 ferromagnetic metals in our tests, given their measured structures and orders, it had the measured easy direction for 16 and the anisotropy constant within a factor of two for 10, but another order can reverse its sign. r²SCAN has no unique form for spins that can tilt. On 60 random magnets with small cells, in the DFT code but with smearing, older PAW data and coarser k-meshes, the spin–orbit part in its multicollinear form, which we trust less, differed from the projected form's by a median of 21%, and had the other sign for 6. In the projected form, second variation came within 10% of self-consistent runs for 56 of the 58 of those that had both."}, "notes": ["The anisotropy is for 0 K, and includes the dipolar energy. We haven't tested the orbital moments against measurements.", "An element's sites are numbered as they come in the structure.", "The remaining notes are on the crystal's structure and ground state.", "r²SCAN can give a metal moments that are too large, or that the real one lacks, and can choose the wrong order.", "r²SCAN puts the magnetic metals Cr, Fe and Co too low in energy beside many of their compounds, so this crystal's energy above the hull may be too high."], "values": {"anisotropy_constant_MJ_per_m3": 0.91, "anisotropy_energy_meV_per_magnetic_atom": 0.59, "easy_axis": "[1 0 0.42]", "hard_axis": "b", "direction_is_clear_of_the_k_point_error": true, "spin_magnetisation_T": 0.16, "orbital_moments_μB": {"spins along [1 0 0.42]": {"La1": -0.008, "La2": -0.008, "Co": 0.103, "Ge": -0.002}, "spins along [−0.37 0 1]": {"La1": -0.009, "La2": -0.007, "Co": 0.093, "Ge": 0.004}}}, "structure": {"cell": {"a": 6.504, "b": 3.995, "c": 8.535, "beta": 108.97}, "sites": [["La", "2e", 0.2151, 0.25, 0.3886], ["La", "2e", 0.2197, 0.25, 0.9637], ["Co", "2e", 0.5313, 0.25, 0.7521], ["Ge", "2e", 0.6789, 0.25, 0.3019], ["N", "2e", 0.8292, 0.25, 0.8323]], "relaxed_in": "r²SCAN", "starting_structure": "a calculated one from the Alexandria database"}, "ground_state": {"method": "r²SCAN", "program": "dft", "energy_above_hull_meV_per_atom": 90, "magnetic_order": "ferromagnetic"}, "notes_on_the_results": {"notes": ["Spin–orbit coupling is added to the collinear state by second variation. In r²SCAN the spin moments within atomic spheres are Co 1.26, Ge 0.04, N 0.08 μB.", "The easiest direction is [1 0 0.42]. Spins along [−0.37 0 1] cost 0.59 meV per magnetic atom more, and along b, the hardest, 0.77. The barrier between the first two is K = 0.91 MJ/m³, to within about 0.03 from the k-points and how they are summed.", "In meV per magnetic atom, the energy along [−0.37 0 1] less that along [1 0 0.42] is made of +0.59 from spin–orbit coupling in second variation with smearing, +0.00 from removing the smearing and +0.00 from the dipolar fields between the atoms (without a sample's shape). Half the change in each element's spin–orbit energy is La +0.12, Co +0.48, Ge −0.02, N +0.00. That splits what two elements cause together equally between them, and would add up to the first part if second order were exact.", "Orbital moments are means over a site's atoms, projected on orthogonalised (Löwdin) atomic orbitals, in second variation, and positive where parallel to the atom's spin.", "The anisotropy field 2|K|/M would be 14.5 T and the hardness 6.77, but no field, magnetic hardness or energy product is given as a value where μ₀M is under 0.2 T.", "The dipolar part is summed over the spin density of the run without spin–orbit coupling. It leaves out each atom's field on itself, taking an atom to be all the points that lie nearest to it. With touching spheres as the atoms, it would be +0.01 meV per magnetic atom, in place of +0.00.", "In its projected form, r²SCAN sees the spin density only along the direction that is being tested, so a tilt of the spins away from that direction has no exchange field.", "The finest k-mesh has 1,536 points. The directions' energies are summed on it by tetrahedra, which have no smearing but converge more slowly with the k-mesh. The density, the spin and orbital moments and the elements' shares have a Gaussian smearing of 0.1 eV. The PAW data and the cutoff, of 561 eV, are the defaults of the DFT code."]}, "run_times": {"this_property": ["r²SCAN single point (10 atoms, 192 k-points, spin-polarised): 64 s on 4 vCPUs (Intel Xeon).", "NumPy and SciPy, dipolar sum over the spin density: 8 s on 4 vCPUs (Intel Xeon).", "r²SCAN single point with force-theorem magnetic anisotropy, continued from the converged state (10 atoms, 192 k-points, 1,536-point k-mesh for the non-self-consistent bands, spin-polarised): 9.8 min on 4 vCPUs (Intel Xeon).", "Together these used 44 vCPU-minutes."]}}